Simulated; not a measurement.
{"step": "Ni(CH3C(O)CHC(CH2)O)(acac)* → Ni(acac)* + CH3C(O)CHC(CH2)O*", "abbreviations": {"acac": "acetylacetonate, C5H7O2"}, "face": "NiAl(100)", "about": "Part of a network of reactions for the thermal atomic layer deposition of NiAl on itself. The slab was cut from the crystal at rev-vdW-DF2's lattice (a = 2.881 Å), and is 8.6 Å thick, with its lowest 57% of atoms held and Al outermost. In rev-vdW-DF2 its surface energy is 26% above that of the lowest face that was tried, (110), at chemical potentials midway between those of the film's equilibria with its two neighbouring solids. In rev-vdW-DF2's tests of this slab with Cl, CO and an adatom, a finer k-mesh than the energies' moved an energy of adsorption by up to 0.02 eV (1.4%), a wider cell (where the site was the same) by 0.007 eV (0.4%), and more held layers by 0.03 eV (1.9%), where the percentages are of those energies' mean size.", "method": "Plane-wave PAW DFT in our DFT code. rev-vdW-DF2 made the structures and vibrations, from starts that learned potentials proposed, and r²SCAN+rVV10, optB88-vdW and RPBE are single points on those structures. optB88-vdW is close kin to rev-vdW-DF2, so their agreement shows little, and RPBE has no dispersion, so it binds large fragments too weakly. A star marks what is adsorbed. Each fragment is alone in its cell on a clean face, where a film that grows is crowded and rough. Energies are electronic, with no zero-point energy unless they say so. The slab is Al72Ni54, with its lowest 72 atoms held, in a cell of 1.49 nm² by 25 Å, with a dipole correction. Its k-mesh is 2×2 shifted for structures and 3×3 shifted for energies, which are extrapolated from a Gaussian smearing of 0.2 eV. Each energy had a search for lower electronic states. rev-vdW-DF2's also tested for a magnet, and the other methods have spin only where it found one. Wavenumbers are with the slab held still, so by the reduced mass the stretch of a bond to one of its atoms is too low, by up to about half where that atom is much the lighter. Reactants and products are each at their lowest found, and apart, from runs that aren't among those timed here. Atoms count as bonded within 1.22 times the sum of their covalent radii plus 0.1 Å, and hollows of different stacking aren't told apart.", "search": "The learned potential PET-MAD began 32 scans, and refined the lowest, which it also tried at 24 other places. Another learned potential climbed from 32 copies of the lowest tops. A second search began from a low pose of Ni(CH3C(O)CHC(CH2)O)(acac)* that DFT had relaxed. DFT tried 2 of the lowest paths, and a lower one may exist. Moves between sites and conformers are taken to be faster than the step. One calculator jumped between all these structures, which is the likely cause of any warning on its trajectory's energy.", "known_errors": ["Against 15 barriers of small molecules on Ru, Rh, Ir and NiAl, derived from measurements (three are those of functionals that match molecular beams, one of them RPBE), the mean absolute error was 0.41 eV (46% of the mean size) in rev-vdW-DF2, 0.50 (55%) in r²SCAN+rVV10, 0.35 (39%) in optB88-vdW and 0.16 (18%) in RPBE. On average rev-vdW-DF2 put the 7 from the gas 0.56 eV (77%) too low, the 5 splittings on the surface 0.29 eV (31%) too low and the 3 recombinations 0.28 eV (22%) too high. In rev-vdW-DF2, 29 differences between them of over 0.2 eV (0.87 on average) were 58% off, and 86% had the right sign. So rev-vdW-DF2 missed our pass mark (0.2 eV and 25%, with differences under 50% off and 85% right in sign). RPBE met it. Trends between faces are barely tested. No measured case had a halogen, a precursor or a large ligand, or was on Mo or a silicide.", "In all 26 whole reactions that were checked against tabulated enthalpies (of metal halides, carbonyls and RuO₄), all four methods put the way from the gaseous precursor to the film too far uphill, by a mean 1.6 to 1.9 eV a molecule (47% to 57% of the mean size). Their spread doesn't show this error, and how it's shared among the steps is unknown.", "A random 162 steps were searched again on PET-MAD alone, about three times as hard and from another seed. In rev-vdW-DF2 its top was over 0.1 eV lower (about 14% of a typical barrier) in 24, and that much higher in 11. Only 10 of the lower ones were converged saddles that lead to the products, and those were at most 0.5 eV lower.", "As a test of the program alone, VASP made r²SCAN+rVV10 single points on the same structures for 1099 steps of smaller fragments without spin. Its barriers differed from our DFT code's by a mean 0.004 eV (0.6% of their mean size), and by at most 0.03."], "outcome": "The top is a saddle that was converged on DFT's forces, with a negative curvature along its mode. DFT relaxations from its two sides gave the structures before and after it. Those could stop at 0.05 eV/Å, so either may be a shelf and no true minimum.", "top_above_the_reactants_eV": {"rev-vdW-DF2": 0.77, "r²SCAN+rVV10": 0.85, "optB88-vdW": 0.77, "RPBE": 0.53, "range": "0.32 eV, 44% of their mean size (0.08 eV without RPBE)"}, "reaction_energy_eV": {"rev-vdW-DF2": -1.13, "r²SCAN+rVV10": -1.04, "optB88-vdW": -1.15, "RPBE": -1.18, "range": "0.14 eV, 12% of their mean size (0.11 eV without RPBE)", "signs": "agree"}, "rates": {"about": "By transition-state theory, at kT/h over the highest in free energy of the top and the two sides, with no tunnelling, diffusion or count of equivalent paths. Where two fragments meet, a constant is per site, and is to be multiplied by both coverages. The adsorbate's atoms vibrate harmonically on a rigid slab, with imaginary modes and those under 50 cm⁻¹ raised to that, which understates the entropy of what is loosely bound.", "°C": [200, 300, 400], "forward": {"rev-vdW-DF2_zero_point_change_to_the_top_eV": 0.01, "rev-vdW-DF2_prefactor_over_the_top_at_300_°C_per_s": "4.7e+13", "log10_rate_constant_per_s": {"rev-vdW-DF2": [5.3, 6.8, 7.9], "r²SCAN+rVV10": [4.5, 6.2, 7.3], "optB88-vdW": [5.3, 6.9, 7.9], "RPBE": [7.9, 9.0, 9.7], "range": [3.4, 2.8, 2.4], "range_without_RPBE": [0.8, 0.7, 0.6]}}, "backward": {"rev-vdW-DF2_zero_point_change_to_the_top_eV": 0.0, "rev-vdW-DF2_prefactor_over_the_top_at_300_°C_per_s": "7.8e+13", "log10_rate_constant_per_s": {"rev-vdW-DF2": [-6.4, -2.8, -0.3], "r²SCAN+rVV10": [-6.2, -2.7, -0.1], "optB88-vdW": [-6.6, -2.9, -0.4], "RPBE": [-4.3, -1.1, 1.2], "range": [2.3, 1.8, 1.6], "range_without_RPBE": [0.4, 0.2, 0.3]}}}, "in_rev-vdW-DF2": {"apart": {"Ni(CH3C(O)CHC(CH2)O)(acac)*": "Ni to 2 Al; C to 1 Al (×3); O to 2 Al; O to 1 Al (×3)", "Ni(acac)*": "Ni to 4 Al and 1 Ni; O to 1 Al (×2); C to 1 Al (×2)", "CH3C(O)CHC(CH2)O*": "C to 1 Al (×3); O to 2 Al (×2)"}, "along_the_path": {"before": {"eV_against_the_top_on_the_structures_mesh": -0.13, "parting_Ni1–O6_Å": 2.18, "bonded": "Ni to 4 Al and 1 Ni; O to 1 Al (×4); C to 1 Al (×3)"}, "top": {"eV_against_the_top_on_the_structures_mesh": 0.0, "parting_Ni1–O6_Å": 2.73, "bonded": "Ni to 4 Al and 1 Ni; O to 1 Al (×4); C to 1 Al (×3)"}, "after": {"eV_against_the_top_on_the_structures_mesh": -0.26, "parting_Ni1–O6_Å": 3.13, "bonded": "Ni to 4 Al and 1 Ni; C to 1 Al (×4); O to 1 Al (×4)"}}, "at_the_top": {"bonds_to_the_slab_Å": {"Ni1–Al(s)": [2.3, 2.34, 2.49, 2.57], "Ni1–Ni(s)": [2.71], "O6–Al(s)": [1.82], "C7–Al(s)": [2.24], "O14–Al(s)": [1.86], "O20–Al(s)": [1.87], "C21–Al(s)": [2.33], "C23–Al(s)": [2.08], "O28–Al(s)": [1.77]}, "own_bonds_Å": {"C2–C5": 1.38, "C5–O6": 1.33, "C5–C7": 1.48, "C7–C9": 1.42, "C9–C10": 1.5, "C9–O14": 1.3, "C15–C19": 1.49, "Ni1–O20": 2.1, "C19–O20": 1.33, "C19–C21": 1.4, "C21–C23": 1.53, "C23–C24": 1.53, "C23–O28": 1.43}, "bader_charge_e": -5.14, "bader_charges_e": {"Ni1": -1.04, "C2": -0.18, "C5": 0.63, "O6": -1.35, "C7": -0.4, "C9": 0.71, "C10": 0.0, "O14": -1.34, "C15": 0.01, "C19": 0.6, "O20": -1.3, "C21": -0.36, "C23": -0.04, "C24": 0.03, "O28": -1.31}, "work_function_eV": {"clean": 4.24, "with_it": 3.69}, "d_band_centre_of_the_bonded_atoms_when_clean_eV": -1.97, "largest_move_of_a_slab_atom_Å": 0.14, "wavenumbers_cm-1": "65i 86 92 94 99 103 127 130 136 138 146 153 166 175 191 204 240 241 247 274 309 315 346 359 379 387 421 454 483 497 537 545 595 616 633 677 683 742 785 833 870 883 904 937 946 972 985 985 999 1009 1010 1053 1085 1175 1186 1245 1316 1319 1332 1340 1344 1364 1400 1403 1403 1415 1421 1429 1439 1465 1486 2898 2901 2907 2947 2960 2975 3017 3026 3030 3038 3039 3042 3130", "structure_Å": "Ni1 0.00 0.00 1.27; C2 4.82 -0.41 2.55; H3 5.77 -0.14 2.99; H4 4.49 -1.45 2.66; C5 3.88 0.55 2.21; O6 2.67 0.20 1.80; C7 4.32 1.96 2.18; H8 5.33 2.05 2.58; C9 3.60 3.18 2.34; C10 4.22 4.28 3.15; H11 4.10 5.26 2.65; H12 3.67 4.35 4.10; H13 5.28 4.11 3.37; O14 2.44 3.45 1.82; C15 -1.90 -2.26 3.23; H16 -2.37 -1.40 2.72; H17 -2.67 -2.98 3.54; H18 -1.39 -1.86 4.13; C19 -0.87 -2.88 2.35; O20 -0.01 -2.03 1.80; C21 -0.81 -4.26 2.12; H22 -1.58 -4.81 2.67; C23 0.44 -5.11 1.85; C24 0.65 -6.01 3.08; H25 0.84 -5.39 3.98; H26 -0.23 -6.64 3.26; H27 1.51 -6.67 2.92; O28 1.60 -4.30 1.68; Ni(s) 0.25 -0.05 -1.42; Al(s) 0.25 -2.09 -0.05; Al(s) 0.11 1.98 0.03; Al(s) -1.89 0.03 -0.04; Al(s) 2.25 0.02 0.03; Al(s) 4.37 2.03 -0.06; Al(s) 2.25 3.99 0.05; Al(s) -1.79 -4.09 0.01; Al(s) 0.20 -6.13 0.06; Al(s) 2.25 -4.13 0.04"}}, "notes": ["Whatever has over nine atoms other than H is in a wider cell than the rest. Each energy is taken against its own cell's clean slab."], "run_times": ["a search for a fragment's poses with the learned potential PET-MAD (154 atoms): 1,570 s on 16 vCPUs (Intel Xeon).", "a search for a step's saddles with the learned potential PET-MAD, 2 runs (154 atoms): 1,911 to 2,056 s each on 16 vCPUs (AMD EPYC).", "rev-vdW-DF2 search for a saddle and its ends in our DFT code, with the learned potential PET-MAD choosing the steps, 4 runs (154 atoms): 227 to 3,146 s each on 16 vCPUs (AMD EPYC, Intel Xeon).", "rev-vdW-DF2 relaxation of a slab in our DFT code (126 atoms): 69 s on 16 vCPUs (Intel Xeon).", "rev-vdW-DF2 single point on a slab in our DFT code, with a search for lower electronic states, 3 runs (126 to 154 atoms): 39 to 646 s each on 16 vCPUs (AMD EPYC).", "r²SCAN+rVV10 single point on a slab in our DFT code, with a search for lower electronic states, 2 runs (126 to 154 atoms): 194 to 273 s each on 16 vCPUs (AMD EPYC).", "optB88-vdW single point on a slab in our DFT code, with a search for lower electronic states, 2 runs (126 to 154 atoms): 52 to 150 s each on 16 vCPUs (AMD EPYC, Intel Xeon).", "RPBE single point on a slab in our DFT code, with a search for lower electronic states, 2 runs (126 to 154 atoms): 71 to 83 s each on 16 vCPUs (Intel Xeon).", "searches for saddles and their ends with a learned potential, and not DFT (154 atoms): 36 s on one shared H100.", "rev-vdW-DF2 force constants of an adsorbate by finite differences in our DFT code, 5 runs (154 atoms): 839 to 3,140 s each on 16 vCPUs (AMD EPYC, Intel Xeon)."]}